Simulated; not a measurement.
{"formula": "PtAl", "space_group": "P2_13", "property": "relaxed structure and ground state", "method": {"name": "PBE", "program": "VASP 6.6.1", "in_general": "The crystal is relaxed with density functional theory in VASP, a plane-wave PAW code, using PBE, a GGA functional, with spin. DFT starts from a learned potential's guess (PET-MAD or PET-OMat) where that lies near the starting structure, and from the starting structure too where the guess goes far. A few collinear magnetic orders are tried wherever a moment survives, and the relaxation keeps the starting symmetry unless such an order lowers it. All this is at 0 K, for perfectly ordered crystals, without zero-point energy, spin–orbit coupling, a Hubbard U or long-range dispersion forces. VASP gives the energies, forces and stresses, and our own optimiser moves the atoms and the cell, with the stress corrected for the finite cutoff."}, "values": {"volume_Å3_per_atom": 14.84, "density_g_per_cm3": 12.42, "formation_energy_eV_per_atom": -1.04, "band_gap_eV": 0.0, "magnetic_order": "none"}, "structure": {"cell": {"a": 4.915}, "sites": [["Pt", "4a", 0.0952, 0.0952, 0.0952], ["Al", "4a", 0.4058, 0.4058, 0.4058]], "relaxed_in": "PBE", "starting_structure": "a calculated one from the Materials Project", "before_relaxation": {"space_group": "P2_13", "cell": {"a": 4.879}, "sites": [["Pt", "4a", 0.0949, 0.0949, 0.0949], ["Al", "4a", 0.406, 0.406, 0.406]]}}, "notes_on_the_results": {"notes": ["Relaxed PtAl: space group P2_13, 8 atoms in the primitive cell, 14.84 Å³ per atom, 12.42 g/cm³", "Neighbours: Pt has 7 Al (3 at 2.62, 3 at 2.63 and 1 at 2.64 Å) and 6 Pt at 3.04 Å. Al has 7 Pt (3 at 2.62, 3 at 2.63 and 1 at 2.64 Å) and 6 Al at 3.04 Å.", "Formation energy: −1.040 eV per atom, from fcc Pt (space group Fm-3m) and fcc Al (space group Fm-3m).", "Magnetism: no moments. No lower state came from starting with parallel spins.", "Band gap (PBE): none, so it is a metal. Its electrons could fill whole bands, but these overlap the next by at least 1.17 eV. The density of states at the Fermi level, averaged over about 0.1 eV, is 0.18 per eV per atom."]}, "run_times": {"this_calculation": ["VASP, PBE single point, 4 runs (8 atoms): from 13 s (250 k-points, light settings) to 22 s (432 k-points) on 16 vCPUs, summing to 76 s.", "The learned potential PET-OMat, finite-difference Hessian to precondition DFT's relaxation (8 atoms): 9 s on 4 vCPUs (AMD EPYC).", "VASP, PBE relaxation (8 atoms, 250 k-points, 2 steps): 23 s on 16 vCPUs (Intel Xeon).", "VASP, PBE single point with band energies (8 atoms, 432 k-points, bands at 69 k-points): 28 s on 16 vCPUs (Intel Xeon).", "Together these used 34 vCPU-minutes."]}}